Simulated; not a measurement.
{"formula": "C2H3BF4LiN", "space_group": "P2_1/c", "property": "band gap under pressure", "method": {"name": "r²SCAN+rVV10, from cells of slightly less and more volume with the shape and atoms relaxed, at 0 K", "program": "dft", "known_error": "In our tests of r²SCAN on nine mostly stiff crystals without moments, the gap's dE/d ln V was on average 1.0 eV from the measured one and its dE/dP 7 meV per GPa, though a soft crystal's error per GPa can be many times that."}, "notes": ["Its molecules, chains or layers are only weakly bound to one another, so the modulus, and any slope per GPa, is rough.", "The remaining notes are on the crystal's structure and ground state.", "The gap in r²SCAN+rVV10 is typically 20 to 30% too narrow, by our tests."], "caution": "Some of these results are doubtful; see the notes after them.", "structure": {"cell": {"a": 7.588, "b": 8.522, "c": 8.064, "beta": 97.06}, "sites": [["Li", "4e", 0.0885, 0.1116, 0.2662], ["B", "4e", 0.2011, 0.0812, 0.6426], ["C", "4e", 0.2857, 0.6139, 0.5453], ["C", "4e", 0.3851, 0.7255, 0.4606], ["N", "4e", 0.2071, 0.5246, 0.6143], ["H", "4e", 0.2946, 0.7011, 0.8788], ["H", "4e", 0.4738, 0.6631, 0.3867], ["H", "4e", 0.4648, 0.7012, 0.0518], ["F", "4e", 0.067, 0.1885, 0.6739], ["F", "4e", 0.1385, 0.5712, 0.1724], ["F", "4e", 0.2283, 0.0928, 0.4735], ["F", "4e", 0.3562, 0.1111, 0.7444]], "relaxed_in": "r²SCAN+rVV10", "starting_structure": "a measured one from the Crystallography Open Database"}, "values": {"gap_slope_with_pressure_meV_per_GPa": -41.8, "gap_slope_with_log_volume_eV": 0.52, "least_direct_gap_slope_with_log_volume_eV": 0.64, "hydrostatic_bulk_modulus_GPa": 12.4}, "ground_state": {"method": "r²SCAN+rVV10", "program": "dft", "energy_above_hull_meV_per_atom": 178, "band_gap_eV": 7.68, "magnetic_order": "none"}, "notes_on_the_results": {"notes": ["With 2% less and more volume (steps of 0.02 in ln V), and the shape and atoms relaxed, the pressure changes by +0.27 and −0.23 GPa, which is a bulk modulus of 12.4 GPa. Each 1% of volume changes a by 0.23%, b by 0.39% and c by 0.35%, and the angles too.", "The r²SCAN+rVV10 gap changes by −14 meV when squeezed and by +7 meV when stretched, so dE/d ln V is 0.52 eV and dE/dP is −41.8 meV per GPa. The two sides differ, so that slope is rough.", "The least direct gap changes by −17 meV when squeezed and by +9 meV when stretched, so its dE/d ln V is 0.64 eV and its dE/dP is −51.6 meV per GPa. The two sides differ, so that slope is rough.", "A slope of under 1 eV in the volume is within the method's error, so even its sign is unsure.", "The remaining notes are on the crystal's structure and ground state.", "Its volume ends 9% smaller than in the measured structure from which it began. The calculation leaves out thermal and zero-point expansion."]}, "run_times": {"this_property": ["r²SCAN+rVV10 relaxation in a fixed cell, 9 runs (48 atoms, 90 k-points): from 19 s (1 step) to 66 s (7 steps) on 16 vCPUs (AMD EPYC), summing to 6.2 min.", "r²SCAN+rVV10 single point with band energies, 3 runs (48 atoms, 3×3×3 k-mesh): from 10 s to 18 s (both of those: bands at 48 k-points) on 16 vCPUs (AMD EPYC), summing to 44 s.", "Together these used 1.9 vCPU-hours."]}}